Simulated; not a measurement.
{"material": "amorphous Al₀.₈Hf₀.₂O₁.₆ on 4H-SiC", "family": "amorphous insulators on GaN and silicon carbide", "design": {"channel": "4H-SiC", "host": "Al", "guest": "Hf", "share": 0.2, "nitrogen": 0}, "what": "one cell of amorphous Al₀.₈Hf₀.₂O₁.₆", "formula": "Al36Hf9O72", "method": "Quenched from the melt with the learned potential PET-MAD, which also gave the vibrations, and relaxed with its cell in r²SCAN (our DFT code). The gap with vibrations is from one snapshot, so its difference from the gap at rest is noisy. A gap is at Γ. It passes over one filled level for every 20 anions, and up to as many empty ones that are spread over fewer than ten atoms. Our DFT code is version 0.2.0, and VASP is version 6.6.1, in our patched build r10. PET-MAD gives forces in two ways, as the gradient of its energy and by a quicker direct prediction, which needn't agree with it. This cell was quenched with the gradient, and the glasses in the method's own check against measurements with the direct forces. The optical permittivity is from r²SCAN in VASP.", "check_against_measurements": {"summary": "Barriers for holes were compared with 18 photoemission values from three groups, mostly of simple oxides on GaN. A change of insulator within one group's values was 0.63 eV off, against 1.03 eV for predicting no change, but among the metal oxides alone it was hardly better than predicting no change. Barriers for electrons failed the same check (1.6 eV off, no better than no change), and oxynitrides, the interface's own dipole and the other properties are unchecked.", "properties": {"barrier for holes": {"bar": "missed, with an error in a change of 0.63 eV, where 0.5 was allowed and predicting no change gives 1.03", "least_change_taken_as_resolved": "0.65 eV"}}, "failed": {"barrier for electrons": "an error in a change of 1.63 eV, against a bar of 0.50 and 1.60 for predicting no change"}}, "known_limit": "Against 12 measured cases on GaN and SiC, ten of this method's conduction edges were within about 0.8 eV, as often high as low. MgO's was about 3 eV too low, and that of an oxide of Al and Ti 1.5 eV too high. So a change in the barrier for electrons between insulators was no better than predicting none.", "caveats": ["By our own rule, a cell is partly crystallised if its cations' strongest Bragg peak is over half a perfect crystal's. Glassy ones have 0.15 to 0.4 of it, and some lie between.", "The hybrid's gaps of these glasses can miss those of real films by about 2 eV either way. Silica's is 9.9 eV against a measured 8.9 (Afanas'ev and Stesmans, 2000), and MgO's barriers on GaN are 2.3 eV for holes and 0.1 for electrons, against a measured 1.2 and 2.8 (Supardan and colleagues, 2019)."], "quench_ps": 13.8, "partly_crystallised": false, "density_g_cm3": 4.736, "optical_permittivity_zz": 3.08, "gap_ev": {"r2scan": 4.485, "hse06": 5.597, "dielectric_dependent_pbe0": 7.099, "dielectric_dependent_pbe0_with_vibrations": 6.89}, "cations": {"Al": {"anions_around": 4.722, "median_bond_angstrom": 1.821}, "Hf": {"anions_around": 6.222, "median_bond_angstrom": 2.104}}, "largest_force_left_ev_angstrom": 0.033, "structure_from_learned_potential": {"lattice_angstrom": [[10.962, 0.0, 0.0], [0.0, 10.962, 0.0], [0.0, 0.0, 10.962]], "sites_fractional": [["O", 0.6302, 0.1126, 0.7232], ["O", 0.9949, 0.2286, 0.1009], ["O", 0.4297, 0.8936, 0.9926], ["O", 0.7649, 0.673, 0.2182], ["O", 0.6524, 0.4471, 0.3349], ["O", 0.5945, 0.2546, 0.1214], ["O", 0.013, 0.4378, 0.663], ["Al", 0.9099, 0.8153, 0.6511], ["O", 0.1205, 0.7505, 0.3824], ["O", 0.9314, 0.9469, 0.7427], ["O", 0.5615, 0.0918, 0.9545], ["O", 0.6434, 0.51, 0.087], ["O", 0.9614, 0.251, 0.79], ["O", 0.8135, 0.0202, 0.3473], ["Al", 0.9216, 0.6548, 0.8381], ["O", 0.5069, 0.716, 0.2159], ["Al", 0.4182, 0.6745, 0.7096], ["Al", 0.1902, 0.721, 0.885], ["O", 0.2631, 0.5562, 0.307], ["Hf", 0.0494, 0.9197, 0.3856], ["O", 0.9182, 0.9164, 0.0587], ["Al", 0.0731, 0.278, 0.6681], ["Hf", 0.0625, 0.5667, 0.3575], ["Al", 0.2915, 0.1864, 0.6288], ["Al", 0.5884, 0.9249, 0.9917], ["O", 0.0328, 0.3857, 0.325], ["Al", 0.4142, 0.7175, 0.9906], ["O", 0.0694, 0.0947, 0.9278], ["O", 0.918, 0.8337, 0.4935], ["Al", 0.3398, 0.9248, 0.8589], ["Al", 0.9318, 0.193, 0.9442], ["Al", 0.8915, 0.3904, 0.7604], ["O", 0.5758, 0.7265, 0.9856], ["O", 0.6825, 0.8863, 0.8665], ["Hf", 0.9329, 0.7451, 0.0911], ["Hf", 0.1652, 0.1326, 0.1793], ["Al", 0.1083, 0.5675, 0.6651], ["O", 0.0181, 0.6974, 0.7024], ["O", 0.8004, 0.7098, 0.7261], ["O", 0.0375, 0.7084, 0.9386], ["Al", 0.7592, 0.9963, 0.777], ["O", 0.9065, 0.8385, 0.2647], ["Al", 0.6251, 0.4814, 0.7106], ["O", 0.7316, 0.9026, 0.6271], ["O", 0.1936, 0.3264, 0.8065], ["Al", 0.8319, 0.7384, 0.3701], ["O", 0.6837, 0.7678, 0.4373], ["O", 0.216, 0.5781, 0.7886], ["O", 0.4677, 0.6121, 0.4496], ["Al", 0.675, 0.7152, 0.8545], ["Al", 0.5075, 0.7535, 0.3706], ["Al", 0.2001, 0.1851, 0.8874], ["Al", 0.7733, 0.4782, 0.9775], ["O", 0.2588, 0.73, 0.0427], ["O", 0.659, 0.5571, 0.5735], ["O", 0.5679, 0.7288, 0.7177], ["O", 0.3995, 0.3736, 0.154], ["Al", 0.4994, 0.4454, 0.0515], ["O", 0.8228, 0.2642, 0.3066], ["O", 0.1728, 0.565, 0.5188], ["Al", 0.3042, 0.6453, 0.4554], ["Al", 0.321, 0.4014, 0.2871], ["O", 0.4044, 0.2462, 0.7256], ["O", 0.1816, 0.8855, 0.8363], ["O", 0.8965, 0.599, 0.4049], ["O", 0.8076, 0.6827, 0.9662], ["Al", 0.735, 0.5121, 0.2246], ["Al", 0.0734, 0.9984, 0.7984], ["O", 0.3832, 0.1184, 0.5138], ["O", 0.3316, 0.7427, 0.5941], ["O", 0.9034, 0.4993, 0.8725], ["O", 0.5909, 0.1421, 0.3669], ["O", 0.1785, 0.9619, 0.5056], ["Hf", 0.4186, 0.1931, 0.0646], ["O", 0.0404, 0.1188, 0.3405], ["Al", 0.107, 0.2635, 0.4182], ["O", 0.358, 0.7508, 0.8378], ["Al", 0.6791, 0.7197, 0.6024], ["O", 0.2334, 0.2375, 0.0391], ["O", 0.674, 0.8883, 0.1303], ["Hf", 0.3462, 0.4251, 0.8295], ["O", 0.1497, 0.931, 0.2202], ["O", 0.7421, 0.3619, 0.7099], ["O", 0.4047, 0.5503, 0.97], ["Hf", 0.2235, 0.7606, 0.2203], ["O", 0.3415, 0.0873, 0.1831], ["Al", 0.4831, 0.2298, 0.4503], ["O", 0.4705, 0.3339, 0.9319], ["O", 0.863, 0.4623, 0.1401], ["Al", 0.4804, 0.1162, 0.7935], ["O", 0.3411, 0.7884, 0.368], ["Al", 0.6981, 0.1801, 0.0011], ["O", 0.7883, 0.3121, 0.9653], ["O", 0.1641, 0.1182, 0.7166], ["O", 0.6669, 0.5407, 0.8519], ["O", 0.9852, 0.2329, 0.5277], ["O", 0.2228, 0.2671, 0.2998], ["O", 0.77, 0.1383, 0.5373], ["Al", 0.6867, 0.2341, 0.6328], ["Al", 0.5595, 0.4719, 0.4587], ["Al", 0.639, 0.7275, 0.1326], ["Al", 0.6826, 0.2036, 0.2478], ["O", 0.4548, 0.511, 0.7083], ["Al", 0.8171, 0.9645, 0.1768], ["O", 0.5131, 0.9068, 0.4491], ["O", 0.8045, 0.0977, 0.899], ["Hf", 0.3503, 0.9238, 0.5381], ["O", 0.3405, 0.0945, 0.8984], ["O", 0.1981, 0.2908, 0.5537], ["O", 0.7579, 0.1087, 0.1367], ["Hf", 0.6809, 0.9848, 0.4698], ["Al", 0.9323, 0.3327, 0.2048], ["O", 0.0678, 0.6535, 0.1874], ["O", 0.424, 0.3724, 0.4058], ["Al", 0.8841, 0.1638, 0.4204], ["O", 0.407, 0.9775, 0.7156], ["O", 0.579, 0.3195, 0.5513]]}, "structure_after_r2scan": {"lattice_angstrom": [[11.472, -0.158, -0.353], [-0.158, 10.644, -0.113], [-0.353, -0.113, 10.725]], "sites_fractional": [["O", 0.6087, 0.1443, 0.7388], ["O", 0.9896, 0.2199, 0.0963], ["O", 0.4336, 0.8956, 1.0], ["O", 0.7311, 0.6761, 0.2557], ["O", 0.6508, 0.4225, 0.332], ["O", 0.5853, 0.2757, 0.1276], ["O", 0.0115, 0.4161, 0.6718], ["Al", 0.9325, 0.8044, 0.6508], ["O", 0.1238, 0.7376, 0.3788], ["O", 0.9637, 0.9373, 0.7386], ["O", 0.5615, 0.0945, 0.9694], ["O", 0.6479, 0.5297, 0.0951], ["O", 0.9714, 0.2314, 0.8085], ["O", 0.8111, 0.025, 0.361], ["Al", 0.9249, 0.6561, 0.844], ["O", 0.4897, 0.7161, 0.1808], ["Al", 0.4368, 0.6811, 0.7073], ["Al", 0.2018, 0.7139, 0.878], ["O", 0.2475, 0.5457, 0.2965], ["Hf", 0.0595, 0.9103, 0.3827], ["O", 0.9125, 0.9778, 0.0634], ["Al", 0.0763, 0.2606, 0.6753], ["Hf", 0.0505, 0.5569, 0.3465], ["Al", 0.2883, 0.171, 0.6219], ["Al", 0.5865, 0.9229, 0.0018], ["O", 0.031, 0.3691, 0.3248], ["Al", 0.4265, 0.7109, 0.0034], ["O", 0.0944, 0.0695, 0.9408], ["O", 0.9378, 0.8278, 0.4916], ["Al", 0.3564, 0.9211, 0.8525], ["Al", 0.9439, 0.1297, 0.9548], ["Al", 0.9012, 0.3754, 0.78], ["O", 0.5831, 0.7358, 0.9788], ["O", 0.6788, 0.9018, 0.8774], ["Hf", 0.9625, 0.7997, 0.0787], ["Hf", 0.1607, 0.116, 0.1639], ["Al", 0.1054, 0.5482, 0.6625], ["O", 0.0124, 0.6715, 0.7005], ["O", 0.8086, 0.7296, 0.7229], ["O", 0.0507, 0.7311, 0.9317], ["Al", 0.7141, 0.0219, 0.7812], ["O", 0.9016, 0.8422, 0.2547], ["Al", 0.6341, 0.4912, 0.703], ["O", 0.7065, 0.9347, 0.6372], ["O", 0.1984, 0.327, 0.8109], ["Al", 0.8339, 0.7461, 0.3708], ["O", 0.7127, 0.7951, 0.4539], ["O", 0.216, 0.5716, 0.7852], ["O", 0.4607, 0.6103, 0.4194], ["Al", 0.685, 0.7327, 0.8573], ["Al", 0.4771, 0.752, 0.3379], ["Al", 0.2069, 0.1842, 0.8894], ["Al", 0.7662, 0.4876, 0.9817], ["O", 0.2694, 0.7076, 0.0347], ["O", 0.6526, 0.5728, 0.5626], ["O", 0.5784, 0.7424, 0.7145], ["O", 0.4, 0.3704, 0.1544], ["Al", 0.5173, 0.4263, 0.0612], ["O", 0.825, 0.275, 0.3281], ["O", 0.1647, 0.5526, 0.5141], ["Al", 0.2943, 0.6354, 0.4479], ["Al", 0.3139, 0.3923, 0.279], ["O", 0.393, 0.2578, 0.7152], ["O", 0.2052, 0.8747, 0.8284], ["O", 0.8866, 0.5861, 0.3804], ["O", 0.8278, 0.7131, 0.9714], ["Al", 0.7549, 0.515, 0.2557], ["Al", 0.0988, 0.9823, 0.7948], ["O", 0.3833, 0.1168, 0.5056], ["O", 0.3433, 0.7317, 0.5831], ["O", 0.9028, 0.4998, 0.8892], ["O", 0.586, 0.1552, 0.371], ["O", 0.1917, 0.9596, 0.5034], ["Hf", 0.4123, 0.1814, 0.0815], ["O", 0.0618, 0.0957, 0.3219], ["Al", 0.1075, 0.243, 0.4103], ["O", 0.3734, 0.7415, 0.8381], ["Al", 0.6842, 0.7404, 0.6042], ["O", 0.2397, 0.2346, 0.0447], ["O", 0.6753, 0.8914, 0.1432], ["Hf", 0.3521, 0.4282, 0.8219], ["O", 0.1246, 0.8972, 0.185], ["O", 0.7591, 0.3798, 0.7025], ["O", 0.4246, 0.5369, 0.9728], ["Hf", 0.2108, 0.7316, 0.202], ["O", 0.3284, 0.0677, 0.1872], ["Al", 0.4794, 0.2337, 0.4577], ["O", 0.4656, 0.3132, 0.9279], ["O", 0.8497, 0.4485, 0.1481], ["Al", 0.4795, 0.1697, 0.8253], ["O", 0.3266, 0.7838, 0.3488], ["Al", 0.693, 0.1935, 0.0083], ["O", 0.7255, 0.3348, 0.9457], ["O", 0.1695, 0.112, 0.7218], ["O", 0.6817, 0.5617, 0.8469], ["O", 0.995, 0.1982, 0.5264], ["O", 0.217, 0.2613, 0.2927], ["O", 0.7568, 0.1514, 0.5528], ["Al", 0.6805, 0.2502, 0.643], ["Al", 0.555, 0.4781, 0.4485], ["Al", 0.6365, 0.7108, 0.1326], ["Al", 0.6719, 0.2508, 0.2689], ["O", 0.4653, 0.5159, 0.7083], ["Al", 0.8065, 0.986, 0.1876], ["O", 0.5117, 0.8945, 0.4295], ["O", 0.7945, 0.1131, 0.8989], ["Hf", 0.3582, 0.9194, 0.5256], ["O", 0.3467, 0.0977, 0.8978], ["O", 0.1925, 0.2772, 0.5531], ["O", 0.7502, 0.1377, 0.1534], ["Hf", 0.6714, 0.9874, 0.4635], ["Al", 0.9219, 0.3139, 0.2049], ["O", 0.0498, 0.645, 0.1735], ["O", 0.4214, 0.3728, 0.4022], ["Al", 0.8637, 0.1691, 0.445], ["O", 0.3991, 0.9699, 0.703], ["O", 0.5737, 0.337, 0.563]]}, "run_times": ["r²SCAN and HSE06 on the channel's crystal in our DFT code (8 atoms): 8 s on 16 vCPUs (Intel Xeon).", "melt and quench of the insulator on the channel with PET-MAD, 10 runs (284 atoms): 934 to 4,664 s each on 16 vCPUs (AMD EPYC, Intel Xeon).", "r²SCAN relaxation of the stack in our DFT code, 10 runs (380 atoms): 167 to 525 s each on 16 vCPUs (AMD EPYC).", "melt, quench and vibrations of the glass with PET-MAD, on its energy's gradient, 6 runs (117 atoms): 4,605 to 6,360 s each on 4 vCPUs (AMD EPYC).", "r²SCAN relaxation of the glass in our DFT code, 6 runs (117 atoms): 74 to 332 s each on 16 vCPUs (AMD EPYC).", "levels of the glass in our DFT code, once with HSE06 and twice with dielectric-dependent PBE0, 6 runs (117 atoms): 200 to 386 s each on 16 vCPUs (AMD EPYC)."]}